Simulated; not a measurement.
{"fragment": "BOC(CF3)(CHC(CF3)(O))", "formula": "BC5HO2F6", "face": "Ir(111)", "about": "Part of a network of reactions for the thermal atomic layer deposition of Ir on itself. The slab was cut from the crystal at rev-vdW-DF2's lattice (a = 3.859 Å), and is 11.1 Å thick, with its lowest 67% of atoms held. In rev-vdW-DF2's tests of this slab with Cl, CO and an adatom, a finer k-mesh than the energies' moved an energy of adsorption by up to 0.02 eV (1.0%), a wider cell (where the site was the same) by 0.05 eV (2.3%), and more held layers by 0.06 eV (2.9%), where the percentages are of those energies' mean size.", "method": "Plane-wave PAW DFT. rev-vdW-DF2 made the structures and vibrations, from starts that learned potentials proposed, and r²SCAN+rVV10, optB88-vdW and RPBE are single points on those structures. optB88-vdW is close kin to rev-vdW-DF2, so their agreement shows little, and RPBE has no dispersion, so it binds large fragments too weakly. A star marks what is adsorbed. Each fragment is alone in its cell on a clean face, where a film that grows is crowded and rough. Energies are electronic, with no zero-point energy unless they say so. The slab is Ir150, with its lowest 100 atoms held, in a cell of 1.61 nm² by 30 Å, with a dipole correction. Its k-mesh is 2×2 shifted for structures and 3×3 shifted for energies, which are extrapolated from a Gaussian smearing of 0.2 eV. Each energy had a search for lower electronic states. rev-vdW-DF2's also tested for a magnet, and the other methods have spin only where it found one. Free molecules and solids were relaxed in rev-vdW-DF2 too, in cells and meshes of their own, and each method has one cutoff for them and the slab. Atoms count as bonded within 1.22 times the sum of their covalent radii plus 0.1 Å, and hollows of different stacking aren't told apart. Wavenumbers are with the slab held still, so by the reduced mass the stretch of a bond to one of its atoms is too low, by up to about half where that atom is much the lighter.", "search": "The learned potential PET-MAD relaxed 112 starts, which were made by docking it at random sites. It then tried 96 changes to the lowest. Another learned potential relaxed 144 more starts. DFT relaxed 4 of the proposed structures.", "known_errors": ["Against 9 binding energies of H, O and small molecules on Ru, Rh and Ir, derived from measurements, the mean absolute error was 0.33 eV (29% of the mean size) in rev-vdW-DF2, 0.49 (43%) in r²SCAN+rVV10, 0.33 (29%) in optB88-vdW and 0.29 (25%) in RPBE. In rev-vdW-DF2, all of them were too strong. RPBE's error is mostly that of NH₃ and two alkanes, which it binds too weakly or not at all. In rev-vdW-DF2, 7 differences between them of over 0.2 eV (0.61 on average) were 25% off, and 100% had the right sign. So rev-vdW-DF2 missed our pass mark (0.2 eV and 25%, with differences under 50% off and 85% right in sign). Trends between faces are barely tested. No measured case had a halogen, a precursor or a large ligand, or was on Mo or a compound.", "A random 75 early fragments were searched again, about three times as hard and from another seed. In rev-vdW-DF2 that found a state over 0.1 eV lower (3% of a mean formation energy) in 6 of them, by at most 0.8 eV. The larger ones among them had had about 50 to 65 starts on PET-MAD, where later ones have 112."], "first_starts_that_became_something_else_on_PET-MAD": {"cyclo[BC(CF3)(CHC(CF3)(O))O]*": 17, "BOC(CF3)(CHCCF3)* + O*": 2, "BOC(CC(CF3)(O))(CF3)* + H*": 1, "cyclo[BOC(CF3)CHC(CF3)O]*": 1, "others": 2}, "formation_energy_eV": {"reaction": "BH3(g) + 2 H2O(g) + 5 CH4(g) + 6 HF(g) → BOC(CF3)(CHC(CF3)(O))* + 16 H2(g)", "rev-vdW-DF2": 6.12, "r²SCAN+rVV10": 6.29, "optB88-vdW": 6.02, "RPBE": 10.05, "range": "4.03 eV, 57% of their mean size (0.27 eV without RPBE)", "signs": "agree"}, "in_rev-vdW-DF2": {"bonded": "B to 3 Ir; C to 1 Ir (×3); O to 1 Ir", "bonds_to_the_slab_Å": {"B1–Ir(s)": [2.1, 2.15, 2.18], "C3–Ir(s)": [2.13], "C4–Ir(s)": [2.21], "C6–Ir(s)": [2.14], "O7–Ir(s)": [2.0]}, "own_bonds_Å": {"B1–O2": 1.38, "O2–C3": 1.46, "C3–C4": 1.52, "C4–C6": 1.52, "C6–O7": 1.39, "C6–C8": 1.56, "C8–F9": 1.36, "C8–F10": 1.36, "C8–F11": 1.35, "C3–C12": 1.54, "C12–F13": 1.37, "C12–F14": 1.35, "C12–F15": 1.35}, "bader_charge_e": -0.52, "bader_charges_e": {"B1": 1.07, "O2": -1.22, "C3": 0.34, "C4": -0.08, "C6": 0.46, "O7": -0.9, "C8": 1.76, "F9": -0.61, "F10": -0.63, "F11": -0.64, "C12": 1.75, "F13": -0.64, "F14": -0.64, "F15": -0.61}, "work_function_eV": {"clean": 5.75, "with_it": 6.06}, "d_band_centre_of_the_bonded_atoms_when_clean_eV": -2.13, "largest_move_of_a_slab_atom_Å": 0.13, "wavenumbers_cm-1": "41 68 74 77 84 96 131 177 190 230 244 252 297 330 356 397 413 430 464 475 490 514 522 537 561 591 661 694 699 740 803 874 925 977 1004 1052 1062 1080 1105 1109 1163 1178 1201 1259 2951", "poses_and_their_eV_above_it_on_the_structures_mesh": [["B to 3 Ir; C to 1 Ir (×3); O to 1 Ir", 0.0], ["B to 3 Ir; C to 1 Ir (×2); O to 1 Ir", 0.08], ["B to 3 Ir; C to 1 Ir (×2); O to 1 Ir", 0.15], ["B to 3 Ir; C to 1 Ir (×2); C to 2 Ir; O to 1 Ir", 0.17]], "structure_Å": "B1 0.00 0.00 1.45; O2 -0.27 0.62 2.65; C3 -0.14 1.99 2.15; C4 -1.33 2.93 2.10; H5 -1.27 3.78 2.80; C6 -2.75 2.38 2.03; O7 -3.64 3.46 1.99; C8 -3.26 1.44 3.16; F9 -2.87 1.93 4.36; F10 -4.62 1.41 3.15; F11 -2.84 0.17 3.08; C12 0.98 2.57 3.04; F13 1.28 3.87 2.73; F14 2.13 1.86 2.97; F15 0.58 2.56 4.33; Ir(s) 1.50 -0.83 0.11; Ir(s) 0.17 1.65 0.08; Ir(s) -1.30 -0.85 0.04; Ir(s) -1.20 3.91 0.12; Ir(s) -2.67 1.55 0.06; Ir(s) -3.96 3.93 0.07"}, "run_times": ["a search for a fragment's poses with the learned potential PET-MAD (165 atoms): 1,999 s on 16 vCPUs (Intel Xeon).", "relaxations with a learned potential, and not DFT (165 atoms): 39 s on one shared H100.", "rev-vdW-DF2 relaxation of a slab, 5 runs (150 to 165 atoms): 177 to 674 s each on 16 vCPUs (AMD EPYC, Intel Xeon).", "a run of the DFT code that needed more memory, 3 runs (150 to 165 atoms): 260 to 490 s each on 16 vCPUs (AMD EPYC, Intel Xeon).", "rev-vdW-DF2 single point on a slab, with a search for lower electronic states, 3 runs (150 to 165 atoms): 962 to 1,695 s each on 32 vCPUs (AMD EPYC, Intel Xeon).", "r²SCAN+rVV10 single point on a slab, with a search for lower electronic states, 2 runs (150 to 165 atoms): 475 to 809 s each on 16 vCPUs (AMD EPYC).", "optB88-vdW single point on a slab, with a search for lower electronic states, 2 runs (150 to 165 atoms): 189 to 216 s each on 16 vCPUs (AMD EPYC).", "RPBE single point on a slab, with a search for lower electronic states, 2 runs (150 to 165 atoms): 123 to 1,021 s each on 16 vCPUs (AMD EPYC, Intel Xeon).", "rev-vdW-DF2 single point on a slab, with a search for lower electronic states (150 atoms): 111 s on 16 vCPUs (AMD EPYC).", "rev-vdW-DF2 force constants of an adsorbate by finite differences in the DFT code, 3 runs (165 atoms): 2,413 to 7,523 s each on 16 vCPUs (AMD EPYC, Intel Xeon)."]}